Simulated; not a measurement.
{"formula": "La2ZrS5", "space_group": "Pnma", "property": "relaxed structure and ground state", "method": {"name": "B3LYP", "program": "dft", "in_general": "The crystal is relaxed with density functional theory in a plane-wave PAW code, using B3LYP, a hybrid functional that was fitted to molecules, with a fifth of exact exchange, with spin. DFT starts from a learned potential's guess (PET-MAD or PET-OMat) where that lies near the starting structure, and from the starting structure too where the guess goes far. A few collinear magnetic orders are tried wherever a moment survives, and the relaxation keeps the starting symmetry unless such an order lowers it. All this is at 0 K, for perfectly ordered crystals, without zero-point energy, spin–orbit coupling, a Hubbard U or long-range dispersion forces. Here r²SCAN relaxes each crystal first and searches its magnetic orders. B3LYP then relaxes it again on a coarser k-mesh, and its energy is corrected to the usual mesh by the change that r²SCAN shows between the two. In HSE06, where we tested it, that leaves an error of about 2 meV per atom in an insulator, and up to 20 in a metal. Where both functionals give a crystal no moments and a gap of over 0.15 eV, and r²SCAN shows that the coarser mesh displaces its structure, that is corrected in the same way."}, "structure": {"cell": {"a": 11.944, "b": 8.21, "c": 7.581}, "sites": [["La", "8d", 0.1759, -0.0002, 0.0348], ["Zr", "4c", 0.0072, 0.25, 0.5724], ["S", "4c", 0.0054, 0.25, 0.9387], ["S", "4c", 0.1835, 0.25, 0.3471], ["S", "4c", 0.297, 0.25, 0.8249], ["S", "8d", 0.084, 0.5318, 0.6629]], "relaxed_in": "B3LYP", "starting_structure": "a measured one from the Crystallography Open Database", "before_relaxation": {"space_group": "Pnma", "cell": {"a": 11.478, "b": 8.201, "c": 7.38}, "sites": [["La", "8d", 0.1712, 0.0018, 0.0584], ["Zr", "4c", 0.01, 0.25, 0.5709], ["S", "4c", 0.0044, 0.25, 0.9423], ["S", "4c", 0.1931, 0.25, 0.3594], ["S", "4c", 0.2915, 0.25, 0.84], ["S", "8d", 0.0736, 0.5347, 0.6777]]}}, "values": {"volume_Å3_per_atom": 23.23, "density_g_per_cm3": 4.73, "formation_energy_eV_per_atom": -2.256, "band_gap_eV": 2.41, "least_direct_gap_eV": 2.41, "magnetic_order": "none"}, "measured": ["Measured at 100 K: a = 11.478 Å, b = 8.201 Å and c = 7.380 Å (Raw and Ibers, Acta Crystallographica E, 2011; COD 2232987). The relaxed volume is 7.0% larger. In the measured cell, the relaxed fractional coordinates put every atom within 0.19 Å of its measured place."], "notes_on_the_results": {"notes": ["Relaxed La₂ZrS₅: space group Pnma, 32 atoms in the primitive cell, 23.23 Å³ per atom, 4.73 g/cm³", "Neighbours: La has 8 S at 2.97 to 3.14 Å [1 more S at 3.87 Å]. Zr has 7 S at 2.58 to 2.78 Å. S1 has 1 Zr at 2.78 Å and 4 La (2 at 2.98 and 2 at 2.99 Å). S2 has 1 Zr at 2.71 Å and 4 La (2 at 3.01 and 2 at 3.14 Å). S3 has 1 Zr at 2.63 Å and 4 La (2 at 2.97 and 2 at 3.02 Å). S4 has 2 Zr at 2.58 and 2.75 Å (106° apart) and 2 La at 3.04 Å.", "Formation energy: −2.256 eV per atom, from double hcp La (space group P6_3/mmc), hcp Zr (space group P6_3/mmc) and orthorhombic S₈ (space group Fddd).", "Magnetism: no moments.", "r²SCAN had relaxed the crystal to 22.19 Å³ per atom.", "Band gap (B3LYP): 2.41 eV, direct, at Γ. On this structure r²SCAN's gap is 1.45 eV, and direct."]}, "run_times": {"this_calculation": ["The learned potential PET-MAD, first guess at the structure, which DFT may not use (32 atoms): 15 s on 4 vCPUs (AMD EPYC).", "r²SCAN single point, 3 runs (32 atoms): from 15 s (72 k-points) to 24 s (64 k-points) on 16 vCPUs (AMD EPYC), summing to 60 s.", "r²SCAN single point (32 atoms, 8 k-points): 15 s on 4 vCPUs (AMD EPYC).", "r²SCAN relaxation (32 atoms, 18 k-points, 7 steps): 17 s on 16 vCPUs (AMD EPYC).", "B3LYP relaxation (32 atoms, 8 k-points, 6 steps): 54 s on 32 vCPUs (AMD EPYC).", "r²SCAN single point with band energies, 2 runs (32 atoms, 18 k-points): 7 s (bands at 5 k-points) and 24 s (bands at 60 k-points) on 16 vCPUs (AMD EPYC).", "B3LYP single point (32 atoms, 18 k-points): 42 s on 32 vCPUs (AMD EPYC).", "Together these used 82 vCPU-minutes."]}}